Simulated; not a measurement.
{"formula": "Co", "space_group": "P6_3/mmc", "property": "the elastic constants, and the bulk, shear and Young's moduli", "method": {"name": "small strains, starting from the crystal as relaxed in vdW-DF-cx", "program": "VASP 6.6.1", "run_in": "vdW-DF-cx", "as_run": ["VASP strained the relaxed crystal, in vdW-DF-cx."], "in_general": "The cell is strained slightly along each independent direction, its atoms are relaxed, and the elastic constants are read from the stresses, in the ground state's own method and magnetic order. The moduli are Hill's means for a dense polycrystal at 0 K. They say how a perfect crystal gives at first, and nothing of when it yields or breaks. Our DFT code, VASP or ABINIT gives the forces and stresses, and our own scripts fit the constants to them. Outside our DFT code they also relax the atoms, and they correct VASP's stress for its cutoff."}, "notes": ["VASP strained the relaxed crystal, in vdW-DF-cx."], "structure": {"cell": {"a": 2.463, "c": 3.977}, "sites": [["Co", "2c", "1/3", "2/3", 0.25]], "relaxed_in": "vdW-DF-cx", "starting_structure": "a measured one from the Crystallography Open Database"}, "values": {"bulk_modulus_in_GPa": 240, "shear_modulus_in_GPa": 119, "Young's_modulus_in_GPa": 306}, "notes_on_the_results": {"notes": ["Elastic constants in GPa (atoms relaxed under strains of about 2%, x along a and y in the plane of a and b): C₁₁ = 405, C₁₂ = 188, C₁₃ = 128, C₃₃ = 459, C₄₄ = 109.", "A polycrystal, by Hill's mean: bulk modulus 240 GPa, shear modulus 119 GPa, Young's modulus 306 GPa, Poisson's ratio 0.29."]}, "run_times": {"this_calculation": ["The learned potential PET-OMat, finite-difference Hessian to precondition DFT's relaxation, 5 runs (2 atoms): 1 to 7 s each on 4 vCPUs (AMD EPYC), summing to 17 s.", "VASP, vdW-DF-cx relaxation in a fixed cell for the elastic constants, 5 runs (2 atoms, 22,869 k-points, spin-polarised): from 2.8 min (1 step) to 75 min (3 steps) on 16 vCPUs, summing to 2.5 h.", "Together these used 40 vCPU-hours."]}}